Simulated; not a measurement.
{"formula": "Sc2Pt6Al15", "space_group": "Cmcm", "property": "Bader charges", "method": {"name": "r²SCAN, with Bader's analysis of the density", "program": "our DFT code", "known_error": "In our tests on over 100 crystals, our DFT code's and VASP's mean charges of an element differed by 0.01 e in the median, and by about 0.3 e at most, in perchlorates, where our DFT code's match a calculation with all the electrons."}, "notes": ["Sites are numbered by element in the order of the structure's list, and are given only where an element's atoms differ by 0.05 e or more.", "A Bader charge is not an oxidation state: in a salt it's usually smaller, and in an alloy it also counts how the atoms share the space.", "Our own script averages the atoms' charges, and gives any maximum of the density on a bond between two like atoms of a non-metal or metalloid to those atoms.", "Electrons between the atoms, as in an electride, count as an atom's unless the density has a maximum there.", "The values leave out spin–orbit coupling."], "values": {"mean_charges_e": {"Sc": 1.51, "Pt": -4.61, "Al": 1.64}, "charges_of_unlike_sites_e": {"Al1": 1.08, "Al2": 1.63, "Al3": 1.9, "Al4": 0.98, "Al5": 1.64, "Al6": 2.0}, "mean_basin_volumes_Å3": {"Sc": 12.2, "Pt": 38.7, "Al": 8.4}}, "structure": {"cell": {"a": 12.726, "b": 7.342, "c": 16.356}, "sites": [["Sc", "8g", 0.1672, 0.1661, 0.25], ["Pt", "8f", 0, 0.3251, 0.108], ["Pt", "16h", 0.1708, 0.1626, 0.6092], ["Al", "4c", 0, 0.4552, 0.25], ["Al", "8f", 0, 0.0034, 0.6409], ["Al", "8f", 0, 0.3322, 0.5478], ["Al", "8g", 0.1045, 0.7705, 0.25], ["Al", "16h", 0.1644, 0.4985, 0.6406], ["Al", "16h", 0.1671, 0.1661, 0.0467]], "relaxed_in": "r²SCAN", "starting_structure": "a calculated one from the Open Quantum Materials Database"}, "ground_state": {"method": "r²SCAN", "program": "our DFT code", "energy_above_hull_meV_per_atom": 0, "magnetic_order": "none"}, "run_times": {"this_property": ["Our DFT code, r²SCAN single point with Bader charges (46 atoms, 147 k-points): 32 s on 16 vCPUs (AMD EPYC)."]}}